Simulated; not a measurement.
{"formula": "RhSbS3", "space_group": "P2_1/m", "property": "relaxed structure and formation energy", "method": {"name": "r²SCAN+rVV10", "program": "dft", "known_error": "On layered crystals in our tests, it missed measured formation enthalpies by 0.08 eV per atom and volumes by 1.9% on average. Its competing phases and elements may have used any of our builds. Put on one zero, their energies agreed within 0.13 meV per atom in nine of ten, but about one magnetic run in fifty ended in another state."}, "notes": ["The values with spin–orbit coupling rest on a further run, with no atom moved. All the others leave it out.", "The hull is built from a list of measured and predicted phases of these elements, in the same method. Most of those were relaxed by a learned potential and then loosely by DFT, which in a few left the potential's cell as it was.", "In our tests the cohesive energies of 22 transition metals missed by 0.4 eV per atom on average, and a compound carries its elements' errors in proportion.", "A label such as S1 counts that element's sites, in the structure's order.", "The formation energy is relative to fcc Rh, rhombohedral Sb and orthorhombic S₈."], "caution": "Some of these results are doubtful; see the notes after them.", "values": {"formation_energy_eV_per_atom": -0.407, "energy_above_hull_meV_per_atom": 100, "cohesive_energy_eV_per_atom": 3.98, "band_gap_eV": 0.08, "gap_is_direct": false, "least_direct_gap_eV": 0.61, "density_g_per_cm3": 5.17, "volume_Å3_per_atom": 20.6, "magnetic_order": "none", "formation_energy_with_spin_orbit_eV_per_atom": -0.403, "band_gap_with_spin_orbit_eV": 0.08, "least_direct_gap_with_spin_orbit_eV": 0.6, "dimensions_of_bonding": 2, "is_polar": false, "nearest_neighbours_Å": {"Rh–S": 2.36, "Sb–S": 2.47}, "neighbours": {"Rh": "6 S at 2.36 to 2.51 Å [RhS₆ octahedron, angles 80 to 99°]", "Sb": "6 S (3 at 2.47 to 2.52 and 3 at 2.97 to 3.01 Å)", "S1": "2 Rh at 2.44 Å and 1 Sb at 2.47 Å", "S2": "1 Rh at 2.51 Å and 2 Sb at 2.52 Å", "S3": "3 Rh (1 at 2.36 and 2 at 2.39 Å) and 3 Sb (2 at 2.97 and 1 at 3.01 Å)"}, "shortest_distances_of_other_pairs_Å": {"Rh–Sb": 3.63, "Rh–Rh": 3.64, "Sb–Sb": 3.64}, "lowest_mixture_of_other_formulas": [{"formula": "RhSbS4", "space_group": "C2/m", "share_of_atoms": 0.8, "formation_energy_eV_per_atom": -0.459, "structure_is_from": "Alexandria"}, {"formula": "RhSbS", "space_group": "P2_13", "share_of_atoms": 0.2, "formation_energy_eV_per_atom": -0.695, "structure_is_from": "the Materials Project"}], "energy_above_that_mixture_meV_per_atom": 100}, "structure": {"cell": {"a": 6.323, "b": 3.637, "c": 8.96, "beta": 90.41}, "sites": [["Rh", "2e", 0.0804, 0.25, 0.3339], ["Sb", "2e", 0.4143, 0.25, 0.6999], ["S", "2e", 0.0632, 0.25, 0.8185], ["S", "2e", 0.3911, 0.25, 0.1613], ["S", "2e", 0.8066, 0.25, 0.5119]], "relaxed_in": "r²SCAN+rVV10", "before_relaxation": {"source": "a calculated one from the Alexandria database", "space_group": "P2_1/m", "cell": {"a": 6.352, "b": 3.679, "c": 9.505, "beta": 90.48}, "sites": [["Rh", "2e", 0.0814, 0.25, 0.3414], ["Sb", "2e", 0.4136, 0.25, 0.6897], ["S", "2e", 0.0602, 0.25, 0.8019], ["S", "2e", 0.3921, 0.25, 0.1776], ["S", "2e", 0.8072, 0.25, 0.5117]]}}, "notes_on_the_results": {"notes": ["DFT reaches this structure both by itself and after a learned potential has taken the relaxation's first steps. No distortion of lower symmetry was looked for, except any that an order of spins or orbitals brings, so the crystal may be unstable against one.", "With a gap as narrow as this crystal's, r²SCAN+rVV10 can put the wrong valley lowest, as it does in Ge.", "Through its 6 S, Rh shares edges with 4 Rh and 5 Sb, and corners with 3 Sb. Through its 6 S, Sb shares edges with 5 Rh and 4 Sb, and corners with 3 Rh.", "The strongest bonds, judged by their lengths, form layers, and the shortest contact between those is S–S at 3.69 Å.", "Another structure of this formula, one from Alexandria in space group Pnma, lies 96 meV per atom below the crystal. That structure has a formation energy of −0.502 eV per atom and 19.6 Å³ per atom, and is listed with 20 atoms in its primitive cell. On its own mesh of k-points, that structure's gap is 0.8 eV in r²SCAN+rVV10 (a full calculation, which looks between those k-points, may find it up to 1 eV narrower, or closed).", "No moments survive from a start with parallel spins.", "The band gap is indirect, from a point near k = (0, 0.03, 0.5) to a point near k = (0, 0.29, 0.5). The least direct gap lies at a point near k = (0.11, 0, −0.49). Here k is in the reciprocal axes of the conventional cell.", "In r²SCAN+rVV10, a gap as narrow as this crystal's is often half the real one, or less."]}, "run_times": {"relaxation_and_ground_state": ["The learned potential PET-MAD, first guess at the structure, which DFT may not use (10 atoms): 14 s on 4 vCPUs (AMD EPYC).", "r²SCAN+rVV10 single point, 5 runs (10 atoms): from 7 s (60 k-points, light settings) to 18 s (36 k-points, spin-polarised) on 4 vCPUs (AMD EPYC), summing to 63 s.", "r²SCAN+rVV10 single point, 2 runs (10 atoms, 192 k-points): 6 to 7 s each on 16 vCPUs (AMD EPYC).", "r²SCAN+rVV10 relaxation, 2 runs (10 atoms): 8 s (192 k-points, 2 steps) and 13 s (96 k-points, 9 steps) on 16 vCPUs (AMD EPYC).", "r²SCAN+rVV10 relaxation (10 atoms, 36 k-points, 8 steps): 15 s on 4 vCPUs (AMD EPYC).", "r²SCAN+rVV10 single point with band energies, 4 runs (10 atoms, 120 k-points): from 6 s (bands at 30 k-points) to 9 s (bands at 180 k-points) on 16 vCPUs (AMD EPYC), summing to 29 s.", "r²SCAN+rVV10+SOC single point with band energies (10 atoms, 60 k-points, bands at 17 k-points): 9 s on 16 vCPUs (AMD EPYC).", "Together these used 25 vCPU-minutes."]}}